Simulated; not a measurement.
{"formula": "Fe2CoRuSb8", "space_group": "P2/m", "property": "relaxed structure and formation energy", "method": {"name": "r²SCAN", "program": "dft", "known_error": "On magnetic metals in our tests, it missed measured formation enthalpies by 0.08 eV per atom and volumes by 2% on average. Its competing phases and elements may have used any of our builds. Put on one zero, their energies agreed within 0.13 meV per atom in nine of ten, but about one magnetic run in fifty ended in another state."}, "notes": ["A learned potential took the relaxation's first steps, and DFT finished it. No distortion of lower symmetry was looked for, except any that an order of spins or orbitals brings, so the crystal may be unstable against one.", "The values with spin–orbit coupling rest on a further run, with no atom moved and the spins started along c. All the others leave it out.", "The hull is built from a list of measured and predicted phases of these elements, in the same method. Most of those were relaxed by a learned potential and then loosely by DFT, which in a few left the potential's cell as it was.", "In our tests the cohesive energies of 22 transition metals missed by 0.4 eV per atom on average, and a compound carries its elements' errors in proportion.", "The states at the Fermi level are averaged over about 0.1 eV.", "A label such as Sb1 counts that element's sites, in the structure's order.", "Our list of phases has no other structure of this formula, so none was compared.", "r²SCAN puts the magnetic metals Cr, Fe and Co too low in energy beside many of their compounds, so one that has been made can seem unstable, most of all where that element is among its competing phases. In our tests, the formation energies of CoSb, Co₂P, Zr₂Co, HfCo₂, FeGe, FeSi and Cr₃Si lay about 0.1 to 0.2 eV per atom above measured ones, but those of Pt's alloys with Cr or Fe (CrPt₃, FePt, FePt₃ and Fe₃Pt) lay about as far below.", "r²SCAN can give a metal moments that are too large, or that the real one lacks, and can choose the wrong order."], "caution": "Some of these results are doubtful; see the notes after them.", "values": {"formation_energy_eV_per_atom": -0.045, "energy_above_hull_meV_per_atom": 74, "cohesive_energy_eV_per_atom": 3.44, "band_gap_eV": 0.0, "states_at_fermi_level_per_eV_per_atom": 0.13, "unenhanced_sommerfeld_coefficient_mJ_per_K2_per_mol_of_atoms": 0.31, "density_g_per_cm3": 8.34, "volume_Å3_per_atom": 20.68, "magnetic_order": "ferrimagnetic", "kind_of_order_is_decided_in_this_method": false, "net_moment_μB_per_formula_unit": 0.49, "formation_energy_with_spin_orbit_eV_per_atom": -0.042, "band_gap_with_spin_orbit_eV": 0.0, "states_at_fermi_level_with_spin_orbit_per_eV_per_atom": 0.13, "dimensions_of_bonding": 3, "is_polar": false, "nearest_neighbours_Å": {"Fe–Sb": 2.55, "Co–Sb": 2.59, "Ru–Sb": 2.64}, "neighbours": {"Fe": "6 Sb at 2.55 to 2.60 Å [octahedron, angles 77 to 103°]", "Co": "6 Sb at 2.59 Å [octahedron, angles 78 to 102°]", "Ru": "6 Sb (2 at 2.64 and 4 at 2.65 Å) and 2 Ru at 3.25 Å", "Sb1": "1 Fe at 2.55 Å, 2 Co at 2.59 Å and 1 Sb at 2.90 Å", "Sb2": "1 Fe at 2.58 Å, 2 Ru at 2.65 Å and 1 Sb at 2.88 Å", "Sb3": "1 Co at 2.59 Å, 2 Fe at 2.60 Å and 1 Sb at 2.89 Å", "Sb4": "2 Fe at 2.59 Å, 1 Ru at 2.64 Å and 1 Sb at 2.89 Å"}, "shortest_distances_of_other_pairs_Å": {"Fe–Fe": 3.25, "Co–Co": 3.25}, "lowest_mixture_of_other_formulas": [{"formula": "CoSb3", "space_group": "Im-3", "share_of_atoms": 0.333, "formation_energy_eV_per_atom": -0.142, "structure_is_from": "the Materials Project"}, {"formula": "RuSb2", "space_group": "Pnnm", "share_of_atoms": 0.25, "formation_energy_eV_per_atom": -0.286, "structure_is_from": "the Materials Project"}, {"formula": "Sb", "share_of_atoms": 0.25}, {"formula": "Fe", "share_of_atoms": 0.167}], "energy_above_that_mixture_meV_per_atom": 74}, "structure": {"cell": {"a": 5.823, "b": 3.247, "c": 13.126, "beta": 89.74}, "sites": [["Fe", "2m", 0.4979, 0, 0.7537], ["Co", "1b", 0, 0.5, 0], ["Ru", "1f", 0, 0.5, 0.5], ["Sb", "2m", 0.3083, 0, 0.9296], ["Sb", "2m", 0.3195, 0, 0.4254], ["Sb", "2n", 0.1901, 0.5, 0.1778], ["Sb", "2n", 0.1928, 0.5, 0.6815]], "relaxed_in": "r²SCAN", "before_relaxation": {"source": "a calculated one, made by putting other elements into a structure from the Materials Project or the Crystallography Open Database and relaxing it with the learned potential PET-OMat", "space_group": "P2/m", "cell": {"a": 5.827, "b": 3.281, "c": 13.044, "beta": 90.07}, "sites": [["Fe", "2m", 0.4981, 0, 0.7541], ["Co", "1b", 0, 0.5, 0], ["Ru", "1f", 0, 0.5, 0.5], ["Sb", "2m", 0.3027, 0, 0.9292], ["Sb", "2m", 0.318, 0, 0.4244], ["Sb", "2n", 0.1971, 0.5, 0.177], ["Sb", "2n", 0.198, 0.5, 0.683]]}}, "notes_on_the_results": {"notes": ["The formation energy is relative to ferromagnetic bcc Fe, ferromagnetic fcc Co (lower in r²SCAN than its usual form), hcp Ru and rhombohedral Sb.", "The magnetic order is undecided, since the lowest states are too close to rank with confidence."]}, "run_times": {"relaxation_and_ground_state": ["The learned potential PET-OMat, first guess at the structure, which DFT may not use (12 atoms): 9 s on 4 vCPUs (Intel Xeon).", "r²SCAN single point, 2 runs (12 atoms): 20 s (140 k-points, light settings) and 42 s (40 k-points, spin-polarised) on 4 vCPUs (Intel Xeon).", "r²SCAN single point, 27 runs (spin-polarised): from 7 s (12 atoms, 128 k-points, light settings) to 2.4 min (24 atoms, 196 k-points) on 16 vCPUs, summing to 18 min.", "r²SCAN relaxation, 8 runs (spin-polarised): from 34 s (12 atoms, 160 k-points, 5 steps) to 3.3 min (12 atoms, 392 k-points, 5 steps) on 16 vCPUs, summing to 15 min.", "r²SCAN single point, 7 runs (24 atoms, spin-polarised, light settings): from 69 s to 3.9 min (both of those: 72 k-points) on 16 vCPUs, summing to 14 min.", "r²SCAN single point with band energies (24 atoms, 192 k-points, bands at 161 k-points, spin-polarised): 2.7 min on 16 vCPUs (Intel Xeon).", "r²SCAN single point with density of states (24 atoms, 50 k-points, 400-point k-mesh for the density of states, spin-polarised): 52 s on 16 vCPUs (AMD EPYC).", "r²SCAN+SOC single point with density of states (24 atoms, 50 k-points, 400-point k-mesh for the density of states): 4.4 min on 16 vCPUs (Intel Xeon).", "Together these used 15 vCPU-hours."]}}